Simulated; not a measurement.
{"formula": "La3PdZn2", "space_group": "P4/mmm", "property": "optical response and colour of a metal", "method": {"name": "r²SCAN", "program": "dft", "known_error": "In our tests on 21 metals, its reflectance near 633 nm missed the measured one by 4 percentage points in the median, but by 19 to 28 in copper, TiN and AuAl₂, and in an earlier test by 38 in VN."}, "notes": ["The spectrum is that of independent particles, without local fields or spin–orbit coupling. The free electrons' damping isn't calculated, but taken as 0.1 eV. The transitions between bands are smeared by 0.1 eV, and their lifetimes, which would smooth peaks and dips, are left out.", "A reflectance is a flat surface's at normal incidence, and the colour is that of its mirror reflection in daylight. They and ε are means over polarisations. The film is free-standing and has that mean ε, and the sunlight is AM1.5G. The sphere is far smaller than the wavelength, and a value for a range is a mean over photon energy. The dip is the lowest clear local minimum from 390 to 750 nm, and its place is only rough.", "These are the figures of the magnetic order that is given, and can change much with that order. The plasma energy and colour can be far off if the moments are false. r²SCAN misplaces the f levels of La, so the transitions from or to them are unreliable.", "The lowest plasmon is taken as the first energy at which ε₁ rises through zero with an ε₂ under 2, or under 5 if that zero is sharp. The strongest peak of energy loss can lie far higher. Over 8 eV ε₁ often grazes zero, so the plasmon can be many eV wide, and another zero could have counted. Its energy hasn't been tested against measurement."], "caution": "The crystal's structure or ground state is in some doubt; see the notes after the results.", "values": {"unscreened_plasma_energy_of_free_electrons_eV": 3.84, "least_unscreened_plasma_energy_over_polarisations_eV": 2.79, "polarisation_of_plasmon_and_onset": "across c", "lowest_plasmon_eV": 11.38, "interband_onset_eV": null, "reflectance_percent": {"450 nm": 56, "550 nm": 56, "633 nm": 57, "650 nm": 58}, "permittivity_at_633_nm": {"ε1": -4.3, "ε2": 18}, "dip_in_reflectance": {"wavelength_nm": 580, "reflectance_percent": 55}, "interband_ε2": {"0.5 eV": 59, "0.75 eV": 50, "1 eV": 36, "1.25 eV": 25, "1.5 eV": 23, "2 eV": 17, "3 eV": 8.7, "5 eV": 9.0}, "plasmonic_quality_−ε1/ε2_at_633_nm": 0.24, "colour_CIELAB": {"L*": 80, "a*": -3, "b*": 1, "C*": 3}, "sunlight_absorbed_by_an_opaque_piece_percent": 39, "daylight_through_a_10_nm_film_percent": 25, "width_of_hyperbolic_range_eV": 0.0, "absorption_of_a_small_sphere_in_water_um2_per_um3": {"400 to 700 nm": 21, "700 to 1350 nm": 5.6}, "mean_interband_ε2_from_800_to_2500_nm": 37}, "structure": {"cell": {"a": 3.752, "c": 11.024}, "sites": [["La", "1a", 0, 0, 0], ["La", "2g", 0, 0, 0.3397], ["Pd", "1d", 0.5, 0.5, 0.5], ["Zn", "2h", 0.5, 0.5, 0.1659]], "relaxed_in": "r²SCAN", "starting_structure": "a calculated one from the Alexandria database"}, "ground_state": {"method": "r²SCAN", "program": "dft", "energy_above_hull_meV_per_atom": 24, "magnetic_order": "ferromagnetic", "kind_of_order_is_decided_in_this_method": false}, "notes_on_the_results": {"notes": ["The free electrons' plasma energy is 3.84 eV (4.3 across c and 2.8 along c). The plasmon is given for light polarised across c, where the crystal conducts best. With the transitions between bands, the lowest plasmon lies at 11.38 eV, where that polarisation's ε₁ rises through zero and ε₂, with the free electrons' part, is 0.52.", "For light polarised across c, the ε₂ of the transitions between bands is already over 1 at 0.3 eV, the lowest energy that is looked at, so no onset is given. A clear window, in which it stays under 1 just above the plasmon, is looked for only where the plasmon lies under 5 eV.", "The absorption of a small sphere of it in water has no strong, clear peak between 0.5 and 5 eV, but rises to 56 μm² per μm³ by 5 eV. The sphere's plasmon needs ε₁ near −3.5 and a small ε₂.", "From 0.3 eV, the lowest energy that is looked at, to 0.65 eV, ε₁ is negative for one polarisation and positive for another, and that is the widest of several such stretches. But to count as hyperbolic it has to be larger in size than ε₂ in both, and no such range is 0.05 eV wide. Within that stretch it comes nearest at 0.48 eV, where ε is −58 + 61i across c and 26 + 95i along c.", "The remaining notes are on the crystal's structure and ground state.", "The magnetic order is undecided, since the lowest states are too close to rank with confidence. DFT often gives a metal weak moments that the real one lacks, so this one's may not be real."]}, "run_times": {"this_property": ["r²SCAN single point with independent-particle optics (6 atoms, 588 k-points, 147-point k-mesh for the optics, 126 bands, k·p interpolation between the k-points, spin-polarised): 2.5 min on 4 vCPUs (AMD EPYC)."]}}